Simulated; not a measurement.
{"formula": "MgGa2O4", "space_group": "Imma", "property": "doping limits", "method": {"name": "r²SCAN supercells of the charged native defects, at one k-point, corrected for their size, and set against HSE06's band edges", "program": "VASP 6.6.1, with our DFT code for the band edges and the permittivity, and pydefect 0.10.1 for the correction", "known_error": "Where two crystals' limits differed by 0.75 eV or more, the one with the lower value had reached the higher measured carrier density in 26 of 26 p-type pairs, mostly against three oxides, and 36 of 47 n-type ones, and in wide gaps the limits can be too hopeful by 0.7 eV or more."}, "notes": ["The limits are from vacancies of Mg, Ga and O; interstitial Mg, Ga and O; the antisites O on Mg, O on Ga, Mg on O, Ga on O, Ga on Mg and Mg on Ga. Net charges are in brackets, with any spin. With its electrons paired, each is taken at its usual charges, or, if it has none, at growing charges of both signs, up to one that is too great for it, and beyond 4 only as far as its ions' full charges lead. Unpaired electrons are tried where one of those states has a level for them. A listed state needn't be the defect's stable one anywhere in the gap, and at a high charge may include carriers that the host traps beside it. The supercell has 84 atoms, and its images lie 10.1 Å apart. There, at one mean-value k-point, away from Γ, VASP relaxed 103 defect structures with PBEsol, and then, with r²SCAN, each defect's best at each charge that it held. A relaxation stops, often at its first step in the second functional, once it is predicted to gain under 4 meV more in the first or 8 meV in the second, and that gain is counted. One that runs out of steps may have up to 50 meV left. The size correction (after Kumagai and Oba) uses a static permittivity of 9.1 to 10.5 by axis.", "A limit is the Fermi level at which the first of these native defects costs nothing, and says nothing of whether a dopant dissolves or is shallow.", "The remaining notes are on the crystal's structure and ground state.", "The gap in r²SCAN is typically 20 to 30% too narrow, by our tests."], "caution": "Some of these results are doubtful; see the notes after them.", "values": {"host_band_gap_eV": 4.55, "p_type_limit_above_valence_band_eV": 2.13, "n_type_limit_below_conduction_band_eV": 0.15, "growth_for_these_limits": "the best for each doping"}, "structure": {"cell": {"a": 5.814, "b": 5.898, "c": 8.241}, "sites": [["Mg", "4c", 0.25, 0.25, 0.25], ["Ga", "4a", 0, 0, 0], ["Ga", "4e", 0, 0.25, 0.6347], ["O", "8h", 0, 0.009, 0.2375], ["O", "8i", 0.2359, 0.25, 0.0003]], "relaxed_in": "r²SCAN", "starting_structure": "a calculated one from the Materials Project"}, "ground_state": {"method": "r²SCAN", "program": "our DFT code", "energy_above_hull_meV_per_atom": 6, "magnetic_order": "none"}, "notes_on_the_results": {"notes": ["Aligned by the mean electrostatic potential, HSE06's valence-band top lies 0.83 eV below r²SCAN's, and its conduction-band bottom 0.28 eV above r²SCAN's, whose gap is 3.44 eV with the supercell's settings. The chemical potentials are bounded by the crystal's competing phases, calculated in our DFT code with r²SCAN at 0 K, and by O₂ at 1000 K and 1 bar, with free energies from CODATA and the NIST-JANAF tables. Any lower form of its own formula is ignored.", "p-type limit: 2.13 eV, counted from the valence-band top into the gap. With the Fermi level there, Ga on Mg (+) costs nothing. This is in the growth that favours p-type doping most, with chemical potentials, counted from the elements at 0 K, of −4.85 eV for Mg, −3.73 eV for Ga and −1.10 eV for O, in equilibrium with O₂ gas at 1000 K and 1 bar and solid MgO from the Materials Project.", "In that growth, with the Fermi level at the valence-band top, the formation energies, in the order in which the donors would pin it, are −2.13 eV for Ga on Mg (+), −1.50 eV for the O vacancy (2+), −1.44 eV for Mg on O (4+), −1.24 eV for Ga on O (5+), −0.67 eV for interstitial Ga (3+), −0.32 eV for interstitial Mg (2+), 0.11 eV for Ga on O (4+, spin 1/2), 0.68 eV for Mg on O (3+, spin 1/2), 1.09 eV for Ga on O (3+), 2.74 eV for interstitial Ga (2+, spin 1/2), 1.39 eV for the O vacancy (+, spin 1/2), 2.94 eV for Mg on O (2+), 4.83 eV for Ga on O (2+, spin 1/2), 5.12 eV for O on Mg (2+), 5.16 eV for O on Ga (2+, spin 1/2), 5.33 eV for O on Mg (+, spin 1/2), 5.56 eV for interstitial Ga (+), 5.93 eV for O on Ga (+, spin 1), 7.21 eV for Mg on O (+, spin 1/2) and 7.87 eV for Ga on O (+). Ga on Mg (+) has 6 O at 1.97 to 2.00 Å, where Mg had 6 O at 2.04 Å.", "n-type limit: 0.15 eV, counted from the conduction-band bottom into the gap. With the Fermi level there, Mg on Ga (−) costs nothing. This is in the growth that favours n-type doping most, with chemical potentials, counted from the elements at 0 K, of −2.91 eV for Mg, −0.18 eV for Ga and −3.36 eV for O, in equilibrium with solid Ga₂O₃ from the Materials Project and solid GaO from our own calculations. The limit depends on how stable solid GaO really is, for which only a predicted structure was used.", "In that growth, with the Fermi level at the conduction-band bottom, the formation energies, in the order in which the acceptors would pin it, are −0.15 eV for Mg on Ga (−), 1.24 eV for the Mg vacancy (2−), 2.18 eV for the Ga vacancy (3−), 7.68 eV for O on Ga (5−), 7.16 eV for O on Mg (4−), 7.80 eV for O on Ga (4−, spin 1/2), 4.13 eV for the Ga vacancy (2−, spin 1/2), 4.31 eV for interstitial O (2−), 7.40 eV for O on Mg (3−, spin 1/2), 7.78 eV for O on Ga (3−), 9.44 eV for Ga on O (3−), 7.08 eV for O on Mg (2−), 3.78 eV for the Mg vacancy (−, spin 1/2), 8.20 eV for Ga on O (2−, spin 1/2), 9.05 eV for O on Ga (2−, spin 1/2), 5.34 eV for interstitial O (−, spin 1/2), 6.62 eV for Ga on O (−), 8.75 eV for O on Mg (−, spin 1/2) and 10.73 eV for O on Ga (−). Where a defect costs more at a greater charge, by these energies it never takes that charge with the Fermi level in the gap. Mg on Ga (−) has 6 O at 2.03 to 2.07 Å, where Ga had 6 O at 1.96 to 2.01 Å.", "HSE06 often falls short in a gap this wide. DD-RSH-CAM, a hybrid whose exact exchange follows the crystal's screening in r²SCAN, puts the band edges 6.1 eV apart, by our DFT code and without spin–orbit coupling. In oxides that is often 0.5 eV or more too wide. With its edges in place of HSE06's, the same defects would give a p-type limit of 3.35 eV and an n-type limit of 0.52 eV. In our tests on four oxides and nitrides, published n-type limits lay within about 0.2 eV of DD-RSH-CAM's, and three p-type ones between the two hybrids'.", "O on Mg (4+), O on Mg (3+) and O on Ga (3+) are left out, since each doesn't hold that charge here, and takes electrons from the valence band or from distant atoms. Mg on O (2−), Mg on O (−) and Ga on Mg (−) are left out, since each doesn't hold that charge here, and gives electrons to the conduction band or to distant atoms. Whether a defect holds a charge was tested only in PBEsol or r²SCAN, so a state that is left out might be held with the Fermi level between r²SCAN's band edge and HSE06's. The n-type limit lies beyond r²SCAN's own band edge, so such a state could pin the Fermi level sooner.", "The remaining notes are on the crystal's structure and ground state.", "The crystal lies 6 meV per atom above another structure of this formula, one from OQMD in space group P4_122."]}, "run_times": {"this_property": ["Our DFT code, r²SCAN single point (14 atoms, 4×4×4 k-mesh): 5 s on 4 vCPUs (Intel Xeon 6975P-C).", "Our DFT code, HSE06 single point with band energies (14 atoms, 48 k-points, bands at 1 k-point): 23 s on 16 vCPUs (AMD EPYC).", "Our DFT code, r²SCAN single point with band energies (14 atoms, 5×5×5 k-mesh, bands at 4 k-points): 8 s on 4 vCPUs (AMD EPYC).", "Our DFT code, r²SCAN DFPT Γ-point phonons, permittivity and Born charges with their ground state (14 atoms, 4×4×4 k-mesh, further k-points of its own for the field's response): 25 s on 16 vCPUs (AMD EPYC).", "pydefect, finite-size charge corrections, 144 runs: 2 to 4 s each on 4 vCPUs, summing to 5.3 min.", "Our DFT code, r²SCAN DFPT permittivity and Born charges with their ground state (14 atoms, 4×4×4 k-mesh, further k-points of its own for the field's response): 14 s on 16 vCPUs (AMD EPYC).", "Our DFT code, RPA@r²SCAN dielectric matrix at one q-point with its ground state (14 atoms, 4 k-points, 1,268 empty bands, 150 eV screening cutoff): 9 s on 16 vCPUs (AMD EPYC).", "Our DFT code, DD-RSH-CAM single point (14 atoms, 48 k-points): 24 s on 16 vCPUs (AMD EPYC).", "Our DFT code, DD-RSH-CAM's screened stand-in single point with band energies (14 atoms, 48 k-points, bands at 1 k-point): 27 s on 16 vCPUs (AMD EPYC).", "Its runs, timed or not, include those on the perfect crystal, and any on an element, but not those behind its hull of competing phases."]}}